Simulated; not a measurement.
{"formula": "AgSb(PO4)2", "space_group": "P-3", "property": "orbital make-up of the electronic states", "method": {"name": "r²SCAN, with Löwdin's projections of the states", "program": "our DFT code", "known_error": "In our tests on 61 crystals, our DFT code and VASP agreed within 0.05 eV on a centre and 1 point on a share nine times in ten, but another choice of orbitals often changes a share by 10 to 60% of itself, and typically moves a centre by 0.1 eV, or by 0.3 for an early metal's d and 0.7 for a metal's p."}, "notes": ["Our DFT code projects the states on free atoms' orbitals, made orthogonal by Löwdin's method, and our own script averages over energy, so counts and shares are approximate.", "A shell's centre is the mean energy of the middle 80% of its filled states, over all its element's atoms, and its marks are the means around their 10% and 90% points. Its count includes its share of the bonds, so a formally empty shell has one too.", "What a shell has below the lowest energy that is counted, as in the 2s bands of N, O and F, is left out, so its count can be short.", "Energies are from the valence-band top, and states are counted down to −12 eV, or −17 for Sb 5s. A shell may have gaps between its marks, so its centre is a mean and needn't be a level. Weight in a distant band can pull a mark far out, and the centre too.", "The shares of the highest filled and the lowest empty state are means over any states that are degenerate with them. Those within 0.3 eV can differ, since a flatter band nearby can outweigh that state.", "These states are calculated without spin–orbit coupling, which would split Sb 5p.", "The remaining notes are on the crystal's structure and ground state.", "r²SCAN puts Cu's and Ag's filled d levels too high, so such a compound's gap is typically 0.8 to 1.5 eV too narrow, and can close.", "With spin–orbit coupling a gap in r²SCAN is usually too narrow, so it needn't be nearer the real one than the gap without."], "caution": "Some of these results are doubtful; see the notes after them.", "values": {"filled_shells": {"Ag 4d": {"electrons_per_atom": 10.0, "centre_eV": -0.85, "lower_mark_eV": -1.8, "upper_mark_eV": -0.2}, "Sb 5s": {"electrons_per_atom": 0.7, "centre_eV": -11.0, "lower_mark_eV": -12.1, "upper_mark_eV": -5.4}, "Sb 5p": {"electrons_per_atom": 1.1, "centre_eV": -7.78, "lower_mark_eV": -9.7, "upper_mark_eV": -3.8}, "P 3p": {"electrons_per_atom": 1.1, "centre_eV": -6.0, "lower_mark_eV": -9.1, "upper_mark_eV": -2.6}, "O 2p": {"electrons_per_atom": 5.0, "centre_eV": -3.74, "lower_mark_eV": -8.1, "upper_mark_eV": -1.3}}, "shares_within_0.3_eV_of_the_valence_band_top_percent": {"Ag 4d": 61, "O 2p": 36, "P 3p": 2, "the rest": 2}, "shares_within_0.3_eV_of_the_conduction_band_bottom_percent": {"Sb 5s": 27, "O 2p": 19, "the rest": 53}, "shares_of_the_highest_filled_state_percent": {"Ag 4d": 63, "O 2p": 35, "P 3p": 1, "the rest": 1}, "shares_of_the_lowest_empty_state_percent": {"Sb 5s": 26, "O 2p": 16, "the rest": 59}}, "structure": {"cell": {"a": 4.737, "c": 7.79}, "sites": [["Ag", "1a", 0, 0, 0], ["Sb", "1b", 0, 0, 0.5], ["P", "2d", "1/3", "2/3", 0.2721], ["O", "2d", "1/3", "2/3", 0.0821], ["O", "6g", 0.0422, 0.3488, 0.348]], "relaxed_in": "r²SCAN", "starting_structure": "a calculated one from the Alexandria database"}, "ground_state": {"method": "r²SCAN", "program": "our DFT code", "energy_above_hull_meV_per_atom": 28, "magnetic_order": "none"}, "notes_on_the_results": {"notes": ["The rest of the states lies in shells that aren't named, such as most elements' outer s, or in no orbital, as between the atoms. At the conduction-band bottom it is so large that the named shells are a poor description. Most metals' empty p shells aren't projected on, so their neighbours' counts and shares take in part of that weight."]}, "run_times": {"this_property": ["Our DFT code, r²SCAN single point with density of states (12 atoms, 144 k-points, 1,372-point k-mesh for the density of states): 11 s on 16 vCPUs (AMD EPYC)."]}}